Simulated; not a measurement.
{"formula": "C9H13N3O3", "space_group": "P-1", "property": "Bader charges", "method": {"name": "r²SCAN+rVV10, with Bader's analysis of the density", "program": "our DFT code", "known_error": "In our tests on over 100 crystals, our DFT code's and VASP's mean charges of an element differed by 0.01 e in the median, and by about 0.3 e at most, in perchlorates, where our DFT code's match a calculation with all the electrons."}, "notes": ["Sites are numbered by element in the order of the structure's list, and are given only where an element's atoms differ by 0.05 e or more.", "A Bader charge is not an oxidation state: in a salt it's usually smaller, and in an alloy it also counts how the atoms share the space.", "Our own script averages the atoms' charges, and gives any maximum of the density on a bond between two like atoms of a non-metal or metalloid to those atoms.", "The remaining notes are on the crystal's structure and ground state.", "In a crystal of molecules, the gap in r²SCAN+rVV10 was typically 35 to 45% narrower than by G₀W₀ in our tests."], "caution": "The crystal's structure or ground state is in some doubt; see the notes after the results.", "values": {"mean_charges_e": {"C": 0.56, "H": 0.09, "O": -1.2, "N": -0.89}, "charges_of_unlike_sites_e": {"C1": -0.01, "C2": 0.5, "C3": 0.35, "C4": 1.38, "C5": 0.35, "C6": 0.68, "C7": -0.01, "C8": 0.5, "C9": 1.3, "H1": -0.01, "H2": 0.09, "H3": 0.05, "H4": 0.03, "H5": 0.09, "H6": 0.02, "H7": 0.03, "H8": 0.12, "H9": 0.0, "H10": 0.04, "H11": 0.08, "H12": 0.03, "H13": 0.66, "O1": -1.12, "O2": -1.24, "O3": -1.25, "N1": -0.8, "N2": -1.11, "N3": -0.76}, "mean_basin_volumes_Å3": {"C": 7.8, "H": 6.0, "O": 15.9, "N": 12.0}}, "structure": {"cell": {"a": 5.023, "b": 5.194, "c": 18.216, "alpha": 88.01, "beta": 87.61, "gamma": 84.07}, "sites": [["C", "2i", 0.0507, 0.1969, 0.0829], ["C", "2i", 0.1662, 0.1555, 0.4112], ["C", "2i", 0.2313, 0.2101, 0.3306], ["C", "2i", 0.2033, 0.257, 0.1437], ["C", "2i", 0.1074, 0.432, 0.6672], ["C", "2i", 0.2581, 0.5667, 0.2412], ["C", "2i", 0.1665, 0.6441, 0.9368], ["C", "2i", 0.1651, 0.4946, 0.5867], ["C", "2i", 0.2365, 0.4161, 0.8963], ["H", "2i", 0.1109, 0.0958, 0.2973], ["H", "2i", 0.1179, 0.0215, 0.0543], ["H", "2i", 0.1983, 0.9485, 0.4245], ["H", "2i", 0.0452, 0.3836, 0.5527], ["H", "2i", 0.234, 0.7767, 0.2355], ["H", "2i", 0.2963, 0.2563, 0.4451], ["H", "2i", 0.15, 0.224, 0.6786], ["H", "2i", 0.2889, 0.6824, 0.9822], ["H", "2i", 0.2409, 0.5332, 0.7], ["H", "2i", 0.4427, 0.1511, 0.3178], ["H", "2i", 0.4662, 0.4934, 0.2309], ["H", "2i", 0.3774, 0.445, 0.5729], ["H", "2i", 0.5112, 0.8941, 0.118], ["O", "2i", 0.1078, 0.7645, 0.5704], ["O", "2i", 0.4109, 0.123, 0.1647], ["O", "2i", 0.4466, 0.2574, 0.9169], ["N", "2i", 0.1096, 0.4777, 0.1793], ["N", "2i", 0.1729, 0.4865, 0.3136], ["N", "2i", 0.1026, 0.3566, 0.8403]], "relaxed_in": "r²SCAN+rVV10", "starting_structure": "a measured one from the Crystallography Open Database"}, "ground_state": {"method": "r²SCAN+rVV10", "program": "our DFT code", "energy_above_hull_meV_per_atom": 246, "magnetic_order": "none"}, "notes_on_the_results": {"notes": ["The basins leave out 2% of the cell, where the density is under 0.001 electrons per bohr³.", "The remaining notes are on the crystal's structure and ground state.", "The crystal's relaxation moved far from the starting structure.", "Its volume ends 8% smaller than in the measured structure from which it began. The calculation leaves out thermal and zero-point expansion."]}, "run_times": {"this_property": ["Our DFT code, r²SCAN+rVV10 single point with Bader charges (56 atoms, 80 k-points): 35 s on 16 vCPUs (AMD EPYC)."]}}